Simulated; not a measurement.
{"formula": "Cd4BeTe5", "space_group": "I-4", "property": "infrared spectrum", "method": {"name": "r²SCAN+rVV10, from the harmonic vibrations at Γ and the Born charges, with the response to a field in r²SCAN", "program": "dft", "known_error": "In our tests of r²SCAN on 200 measured infrared and Raman lines of 41 crystals, half of the frequencies were within 1.6% and nine in ten within 7%, soft ones worst, but no intensity was compared with a measurement."}, "notes": ["By symmetry, the optical modes are 6A, seen in Raman spectra alone; and 7B + 7E, seen in both Raman and infrared spectra.", "Only a few kinds of bond are examined in naming a mode's motion, so it may also stretch others.", "The lines are at their harmonic, transverse frequencies. Stability away from Γ wasn't calculated. Intensities are areas, averaged over directions and for a mole of the formula as it's written. A relative one has the largest as 100, and is null where symmetry forbids the line. Brackets give the direction of the field that is absorbed. Only the main shares of the kinetic energy are given.", "The values leave out spin–orbit coupling.", "The remaining notes are on the crystal's structure and ground state.", "The gap in r²SCAN+rVV10 is typically 20 to 30% too narrow, by our tests.", "With spin–orbit coupling a gap in r²SCAN+rVV10 is usually too narrow, so it needn't be nearer the real one than the gap without."], "values": {"infrared_active_lines": 14, "strongest_line_cm-1": 414, "its_intensity_km_per_mol": 668, "total_intensity_km_per_mol": 1860, "highest_polar_longitudinal_frequency_cm-1": 423, "lines": [{"frequency_cm-1": 44, "symmetry": "A", "relative_intensity": null, "raman_active": true, "kinetic_energy": "Cd 60%, Te 40%"}, {"frequency_cm-1": 45, "symmetry": "B (∥ c)", "relative_intensity": 0, "raman_active": true, "kinetic_energy": "Cd 63%, Te 37%"}, {"frequency_cm-1": 46, "symmetry": "E (⊥ c)", "relative_intensity": 0, "raman_active": true, "kinetic_energy": "Cd 60%, Te 39%"}, {"frequency_cm-1": 50, "symmetry": "A", "relative_intensity": null, "raman_active": true, "kinetic_energy": "Cd 63%, Te 37%"}, {"frequency_cm-1": 64, "symmetry": "E (⊥ c)", "relative_intensity": 2, "raman_active": true, "kinetic_energy": "Cd 54%, Te 44%"}, {"frequency_cm-1": 69, "symmetry": "B (∥ c)", "relative_intensity": 1, "raman_active": true, "kinetic_energy": "Cd 50%, Te 48%"}, {"frequency_cm-1": 112, "symmetry": "A", "relative_intensity": null, "raman_active": true, "kinetic_energy": "Cd 75%, Te 25%"}, {"frequency_cm-1": 115, "symmetry": "E (⊥ c)", "relative_intensity": 8, "raman_active": true, "kinetic_energy": "Te 86%"}, {"frequency_cm-1": 123, "symmetry": "B (∥ c)", "relative_intensity": 5, "raman_active": true, "kinetic_energy": "Te 88%", "motion": "bends BeTe₄ groups"}, {"frequency_cm-1": 135, "symmetry": "B (∥ c)", "relative_intensity": 6, "raman_active": true, "kinetic_energy": "Cd 55%, Te 44%", "motion": "stretches Cd–Te"}, {"frequency_cm-1": 138, "symmetry": "E (⊥ c)", "relative_intensity": 41, "raman_active": true, "kinetic_energy": "Te 50%, Cd 49%", "motion": "stretches Cd–Te"}, {"frequency_cm-1": 142, "symmetry": "A", "relative_intensity": null, "raman_active": true, "kinetic_energy": "Te 68%, Cd 32%", "motion": "stretches Cd–Te"}, {"frequency_cm-1": 146, "symmetry": "A", "relative_intensity": null, "raman_active": true, "kinetic_energy": "Te 64%, Cd 36%", "motion": "stretches Cd–Te"}, {"frequency_cm-1": 146, "symmetry": "B (∥ c)", "relative_intensity": 30, "raman_active": true, "kinetic_energy": "Te 59%, Cd 41%", "motion": "stretches Cd–Te"}, {"frequency_cm-1": 148, "symmetry": "E (⊥ c)", "relative_intensity": 34, "raman_active": true, "kinetic_energy": "Te 55%, Cd 45%", "motion": "stretches Cd–Te"}, {"frequency_cm-1": 156, "symmetry": "B (∥ c)", "relative_intensity": 1, "raman_active": true, "kinetic_energy": "Te 62%, Cd 38%", "motion": "stretches Cd–Te"}, {"frequency_cm-1": 158, "symmetry": "E (⊥ c)", "relative_intensity": 0, "raman_active": true, "kinetic_energy": "Te 63%, Cd 37%", "motion": "stretches Cd–Te"}, {"frequency_cm-1": 160, "symmetry": "A", "relative_intensity": null, "raman_active": true, "kinetic_energy": "Te 66%, Cd 34%", "motion": "bends BeTe₄ groups"}, {"frequency_cm-1": 407, "symmetry": "B (∥ c)", "relative_intensity": 49, "raman_active": true, "kinetic_energy": "Be 96%", "motion": "stretches Be–Te antisymmetrically"}, {"frequency_cm-1": 414, "symmetry": "E (⊥ c)", "relative_intensity": 100, "raman_active": true, "kinetic_energy": "Be 96%", "motion": "stretches Be–Te antisymmetrically"}]}, "structure": {"cell": {"a": 9.977, "c": 6.362}, "sites": [["Cd", "8g", 0.1027, 0.2914, 0.4993], ["Be", "2a", 0, 0, 0], ["Te", "2c", 0, 0.5, 0.25], ["Te", "8g", 0.0872, 0.817, 0.7801]], "relaxed_in": "r²SCAN+rVV10", "starting_structure": "a calculated one, made by putting other elements into a structure from the Materials Project or the Crystallography Open Database and relaxing it with the learned potential PET-OMat"}, "ground_state": {"method": "r²SCAN+rVV10", "program": "dft", "energy_above_hull_meV_per_atom": 11, "magnetic_order": "none"}, "notes_on_the_results": {"notes": ["The Born charges, as means over directions and each element's atoms, are 2.20 for Cd, 1.62 for Be and −2.08 for Te."]}, "run_times": {"this_property": ["r²SCAN+rVV10 finite-difference Γ-point phonons with their ground state (10 atoms, 45 k-points): 2.9 min on 4 vCPUs (AMD EPYC 9R45).", "r²SCAN DFPT permittivity and Born charges with their ground state (10 atoms, 45 k-points, 6×6×6 k-mesh for the density and further k-points of its own for the field's response): 5.7 min on 4 vCPUs (Intel Xeon 6975P-C).", "Together these used 34 vCPU-minutes."]}}